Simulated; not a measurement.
{"step": "C2H2* → 2 CH*", "face": "tetragonal MoSi₂(110)", "about": "Part of a network of reactions for the thermal atomic layer deposition of MoSi2 on itself. The slab was cut from the crystal at rev-vdW-DF2's lattice (a = 3.215, c = 7.867 Å), and is 6.8 Å thick, with its lowest 50% of atoms held and Mo and Si outermost. In rev-vdW-DF2 its surface energy is 8% above that of the lowest face that was tried, (112), at chemical potentials midway between those of the film's equilibria with its two neighbouring solids. In rev-vdW-DF2's tests of this slab with Cl, CO and an adatom, a finer k-mesh than the energies' moved an energy of adsorption by up to 0.005 eV (0.2%), a wider cell (where the site was the same) by 0.007 eV (0.3%), and more held layers by 0.04 eV (2.1%), where the percentages are of those energies' mean size. The film is taken to be this form of the crystal, though it may grow in another, or be amorphous.", "method": "Plane-wave PAW DFT in our DFT code. rev-vdW-DF2 made the structures and vibrations, from starts that learned potentials proposed, and r²SCAN+rVV10, optB88-vdW and RPBE are single points on those structures. optB88-vdW is close kin to rev-vdW-DF2, so their agreement shows little, and RPBE has no dispersion, so it binds large fragments too weakly. A star marks what is adsorbed. Each fragment is alone in its cell on a clean face, where a film that grows is crowded and rough. Energies are electronic, with no zero-point energy unless they say so. The slab is Mo28Si56, with its lowest 42 atoms held, in a cell of 1.25 nm² by 22.5 Å, with a dipole correction. Its k-mesh is 2×2 shifted for structures and 3×3 for energies, which are extrapolated from a Gaussian smearing of 0.2 eV. Each energy had a search for lower electronic states. rev-vdW-DF2's also tested for a magnet, and the other methods have spin only where it found one. Wavenumbers are with the slab held still, so by the reduced mass the stretch of a bond to one of its atoms is too low, by up to about half where that atom is much the lighter. Reactants and products are each at their lowest found, and apart, from runs that aren't among those timed here. Free molecules and solids were relaxed in rev-vdW-DF2 too, in cells and meshes of their own, and each method has one cutoff for them and the slab. Atoms count as bonded within 1.22 times the sum of their covalent radii plus 0.1 Å, and hollows of different stacking aren't told apart.", "search": "The learned potential PET-MAD began 18 scans and 40 guesses with the bonds half made, and refined the lowest, which it also tried at 24 other places. Another learned potential climbed from 32 copies of the lowest tops. DFT tried 3 of the lowest paths, and a lower one may exist. Moves between sites and conformers are taken to be faster than the step. One calculator jumped between all these structures, which is the likely cause of any warning on its trajectory's energy.", "known_errors": ["Against 15 barriers of small molecules on Ru, Rh, Ir and NiAl, derived from measurements (three are those of functionals that match molecular beams, one of them RPBE), the mean absolute error was 0.41 eV (46% of the mean size) in rev-vdW-DF2, 0.50 (55%) in r²SCAN+rVV10, 0.35 (39%) in optB88-vdW and 0.16 (18%) in RPBE. On average rev-vdW-DF2 put the 7 from the gas 0.56 eV (77%) too low, the 5 splittings on the surface 0.29 eV (31%) too low and the 3 recombinations 0.28 eV (22%) too high. In rev-vdW-DF2, 29 differences between them of over 0.2 eV (0.87 on average) were 58% off, and 86% had the right sign. So rev-vdW-DF2 missed our pass mark (0.2 eV and 25%, with differences under 50% off and 85% right in sign). RPBE met it. Trends between faces are barely tested. No measured case had a halogen, a precursor or a large ligand, or was on Mo or a silicide.", "A random 162 steps were searched again on PET-MAD alone, about three times as hard and from another seed. In rev-vdW-DF2 its top was over 0.1 eV lower (about 14% of a typical barrier) in 24, and that much higher in 11. Only 10 of the lower ones were converged saddles that lead to the products, and those were at most 0.5 eV lower.", "As a test of the program alone, VASP made r²SCAN+rVV10 single points on the same structures for 1099 steps of smaller fragments without spin. Its barriers differed from our DFT code's by a mean 0.004 eV (0.6% of their mean size), and by at most 0.03."], "outcome": "The top is a saddle that was converged on DFT's forces, with a negative curvature along its mode. DFT relaxations from its two sides gave the structures before and after it. Those could stop at 0.05 eV/Å, so either may be a shelf and no true minimum.", "top_above_the_reactants_eV": {"rev-vdW-DF2": 1.65, "r²SCAN+rVV10": 1.69, "optB88-vdW": 1.66, "RPBE": 1.74, "range": "0.09 eV, 5% of their mean size (0.04 eV without RPBE)"}, "top_above_the_free_molecule_eV": {"rev-vdW-DF2": -1.47, "r²SCAN+rVV10": -1.65, "optB88-vdW": -1.37, "RPBE": -0.66, "range": "0.99 eV, 77% of their mean size (0.28 eV without RPBE)", "signs": "agree"}, "reaction_energy_eV": {"rev-vdW-DF2": -0.79, "r²SCAN+rVV10": -1.08, "optB88-vdW": -0.8, "RPBE": -0.66, "range": "0.42 eV, 50% of their mean size (0.29 eV without RPBE)", "signs": "agree"}, "rates": {"about": "By transition-state theory, at kT/h over the highest in free energy of the top and the two sides, with no tunnelling, diffusion or count of equivalent paths. Where two fragments meet, a constant is per site, and is to be multiplied by both coverages. The adsorbate's atoms vibrate harmonically on a rigid slab, with imaginary modes and those under 50 cm⁻¹ raised to that, which understates the entropy of what is loosely bound.", "°C": [200, 300, 400], "forward": {"rev-vdW-DF2_zero_point_change_to_the_top_eV": -0.1, "rev-vdW-DF2_prefactor_over_the_top_at_300_°C_per_s": "1.4e+13", "log10_rate_constant_per_s": {"rev-vdW-DF2": [-3.4, -0.4, 1.6], "r²SCAN+rVV10": [-3.8, -0.8, 1.3], "optB88-vdW": [-3.5, -0.5, 1.6], "RPBE": [-4.4, -1.3, 0.9], "range": [1.0, 0.9, 0.7], "range_without_RPBE": [0.4, 0.4, 0.3]}}, "backward": {"rev-vdW-DF2_zero_point_change_to_the_top_eV": -0.05, "rev-vdW-DF2_prefactor_over_the_top_at_300_°C_per_s": "1.1e+13", "log10_rate_constant_per_s": {"rev-vdW-DF2": [-12.5, -8.0, -4.8], "r²SCAN+rVV10": [-16.0, -10.9, -7.3], "optB88-vdW": [-12.7, -8.2, -5.0], "RPBE": [-12.1, -7.6, -4.5], "range": [3.9, 3.3, 2.8], "range_without_RPBE": [3.5, 2.9, 2.5]}}, "from_the_gas": {"about": "Of an ideal gas that is trapped at every collision, and then either leaves or takes this step, on 15 sites a nm².", "collisions_per_site_and_s_at_10_Pa": [16000.0, 14000.0, 13000.0], "log10_chance_per_collision": {"rev-vdW-DF2": [0.0, 0.0, 0.0], "r²SCAN+rVV10": [0.0, 0.0, 0.0], "optB88-vdW": [0.0, 0.0, 0.0], "RPBE": [0.0, 0.0, 0.0], "range": [0.0, 0.0, 0.0], "range_without_RPBE": [0.0, 0.0, 0.0]}}}, "in_rev-vdW-DF2": {"apart": {"C2H2*": "C to 1 Mo and 1 Si (×2)", "CH*": "C to 2 Mo and 2 Si"}, "along_the_path": {"before": {"eV_against_the_top_on_the_structures_mesh": -1.65, "parting_C1–C3_Å": 1.41, "bonded": "C to 1 Mo and 1 Si (×2)"}, "top": {"eV_against_the_top_on_the_structures_mesh": 0.0, "parting_C1–C3_Å": 2.02, "bonded": "C to 1 Mo and 1 Si; C to 1 Mo and 2 Si"}, "after": {"eV_against_the_top_on_the_structures_mesh": -2.21, "parting_C1–C3_Å": 3.97, "bonded": "C to 2 Mo and 2 Si (×2)"}}, "at_the_top": {"bonds_to_the_slab_Å": {"C1–Si(s)": [1.9], "C1–Mo(s)": [2.04], "C3–Si(s)": [1.86, 2.02], "C3–Mo(s)": [2.25]}, "own_bonds_Å": {"C1–H2": 1.1, "C3–H4": 1.1}, "bader_charge_e": -2.26, "bader_charges_e": {"C1": -1.0, "H2": 0.08, "C3": -1.41, "H4": 0.08}, "work_function_eV": {"clean": 4.45, "with_it": 4.26}, "d_band_centre_of_the_bonded_atoms_when_clean_eV": -0.11, "largest_move_of_a_slab_atom_Å": 0.38, "wavenumbers_cm-1": "454i 195 459 488 552 596 643 789 831 883 3033 3039", "structure_Å": "C1 0.00 0.00 1.37; H2 0.15 -0.02 2.45; C3 -1.95 0.44 1.07; H4 -2.22 0.46 2.13; Si(s) 0.52 -1.37 0.16; Mo(s) -0.27 1.41 -0.08; Si(s) -2.86 1.90 0.03; Si(s) -2.14 -1.05 -0.03"}}, "notes": ["No barrier was sought between the gas and its adsorbed state."], "run_times": ["a search for a fragment's poses with the learned potential PET-MAD (88 atoms): 192 s on 16 vCPUs (AMD EPYC).", "a search for a step's saddles with the learned potential PET-MAD (88 atoms): 1,050 s on 16 vCPUs (Intel Xeon).", "rev-vdW-DF2 search for a saddle and its ends in our DFT code, with the learned potential PET-MAD choosing the steps, 2 runs (88 atoms): 661 to 740 s each on 16 vCPUs (Intel Xeon).", "rev-vdW-DF2 relaxation of a slab in our DFT code (84 atoms): 23 s on 16 vCPUs (AMD EPYC).", "rev-vdW-DF2 single point on a slab in our DFT code, with a search for lower electronic states, 3 runs (84 to 88 atoms): 35 to 462 s each on 16 vCPUs (AMD EPYC, Intel Xeon).", "r²SCAN+rVV10 single point on a slab in our DFT code, with a search for lower electronic states, 2 runs (84 to 88 atoms): 115 to 251 s each on 16 vCPUs (AMD EPYC, Intel Xeon).", "optB88-vdW single point on a slab in our DFT code, with a search for lower electronic states, 2 runs (84 to 88 atoms): 63 to 113 s each on 16 vCPUs (Intel Xeon).", "RPBE single point on a slab in our DFT code, with a search for lower electronic states, 2 runs (84 to 88 atoms): 58 to 101 s each on 16 vCPUs (Intel Xeon).", "searches for saddles and their ends with a learned potential, and not DFT (88 atoms): 17 s on one shared H100.", "rev-vdW-DF2 force constants of an adsorbate by finite differences in our DFT code (88 atoms): 356 s on 16 vCPUs (Intel Xeon)."]}